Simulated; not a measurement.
{"formula": "Hg2PuF8", "space_group": "C2", "property": "band gap", "method": {"name": "HSE06, without phonons or spin–orbit coupling", "program": "dft", "known_error": "We have no test on such magnets, and in our tests on four magnetic dioxides of actinides HSE06 missed the measured gap by 0.3 eV on average."}, "notes": ["HSE06's band edges were sought on its k-mesh, at points where the ground state's bands lie at or near their edges, and where its own levels pointed to a narrower gap. So a place that symmetry doesn't fix is usually taken from those bands, and is only rough.", "Spin–orbit coupling, which is left out, splits a partly filled f shell, and may change this gap markedly.", "Coordinates of k are in the reciprocal axes of the conventional cell.", "The remaining notes are on the crystal's structure and ground state.", "A partly filled 5f shell has several states in r²SCAN, and a calculation can end in one that is up to 0.1 eV per atom above the lowest, with another gap and another ranking of the magnetic orders. An order of the 5f electrons can distort a crystal far more here than it really does: in our tests it strained a cubic one by 3.5%.", "r²SCAN puts the filled 5f levels of plutonium too high and the empty ones too low, so the real gap may be much wider than r²SCAN's, as it was by 1.5 to 2 eV in our tests of three dioxides.", "r²SCAN can choose the wrong magnetic order, or give one to a crystal that really has none."], "caution": "The crystal's structure or ground state is in some doubt; see the notes after the results.", "values": {"band_gap_eV": 3.69, "gap_type": "direct", "valence_top_at": "near k = (0.13, 0.03, −0.37)", "conduction_bottom_at": "near k = (0.13, 0.03, −0.37)", "least_direct_gap_eV": 3.69, "band_gap_with_spin_orbit_eV": null}, "structure": {"cell": {"a": 7.483, "b": 11.514, "c": 5.278, "beta": 133.32}, "sites": [["Hg", "2a", 0, 0, 0], ["Hg", "2a", 0, 0.345, 0], ["Pu", "2a", 0, 0.6689, 0], ["F", "4c", 0.1439, 0.4999, 0.9246], ["F", "4c", 0.1883, 0.8303, 0.3515], ["F", "4c", 0.1906, 0.0978, 0.4873], ["F", "4c", 0.2472, 0.2142, 0.0662]], "relaxed_in": "r²SCAN", "starting_structure": "a calculated one, made by putting other elements into a structure from the Materials Project or the Crystallography Open Database and relaxing it with the learned potential PET-OMat"}, "ground_state": {"method": "r²SCAN", "program": "dft", "energy_above_hull_meV_per_atom": 34, "band_gap_eV": 1.68, "band_gap_with_spin_orbit_eV": 1.53, "magnetic_order": "ferromagnetic", "kind_of_order_is_decided_in_this_method": false}, "notes_on_the_results": {"notes": ["Both edges belong to the majority spin.", "HSE06 with spin–orbit coupling isn't set up here for magnets. The change that the coupling makes in r²SCAN would leave a gap of 3.54 eV, but what it does to this partly filled shell there needn't hold in HSE06.", "The remaining notes are on the crystal's structure and ground state.", "The crystal's relaxation began in space group I-4 with 11 atoms in the primitive cell, and didn't keep that symmetry.", "The ground state's moments on plutonium are the spins alone, without the orbital moments that spin–orbit coupling brings. The real moments on plutonium, and their order, may be quite different, or they may vanish.", "The magnetic order is undecided, since the lowest states are too close to rank with confidence.", "The gap depends on the order: in r²SCAN and on the same k-points, another state, with opposed spins and no net moment, has a gap that is 0.06 eV wider."]}, "run_times": {"this_property": ["HSE06 single point with band energies, 2 runs (11 atoms, 48 k-points, bands at 7 k-points, spin-polarised): 4.8 to 5.9 min each on 16 vCPUs (Intel Xeon).", "PBEsol+U single point, 2 runs (11 atoms, 3×3×3 k-mesh, spin-polarised): 18 to 93 s each on 4 vCPUs (Intel Xeon).", "PBEsol+U search for the lowest filling of the orbitals (11 atoms, 3×3×3 k-mesh, spin-polarised, light settings): 2.3 min on 4 vCPUs (Intel Xeon).", "Together these used 3.1 vCPU-hours."]}}